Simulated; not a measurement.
{"subject": "A step of wet etching: the Ta–O bond of TaO(OH)₂–OTaO(OH)₂, attacked in water by HO₂⁻, keeping its O–O bond, with 3 further water molecules", "context": "The cluster is a free molecule that stands for one site of Ta₂O₅, with no lattice to hold it. A metal starts with at most four neighbours here, fewer than it has in many solids, and so may react far more easily than its film. Its levels include its uptake of water, which is taken to be fast, so they aren't like for like with a nonmetal's. It can take up only the case's own few waters, which it shares with any second metal, so it may still have too few. The etchant is met in the SC-1 clean. Clusters and etchants are crossed systematically, so this needn't be a workable etch, and one step's rate isn't a film's etch rate.", "cluster_smiles": "[O]=[Ta]([OH])([OH])[O:2][Ta:1](=[O])([OH])[OH]", "etchant_smiles": "[O-:3]O", "numbered_atoms": "1 is the centre, 2 leaves it, and 3 or an atom like it attacks. Protons on N, O, S and halogens are free to move, so the names are of the starting forms.", "total_charge": -1, "method": {"search": "A learned potential (OrbMol-v2), with a correction for the solvent that we fitted to DFT, searched at random for the complexes, intermediates and saddles, with protons passing directly or by way of the other molecules. It kept only paths on which the named etchant breaks the named bond, though a water may bind the centre too, and which leave the cluster's other bonds whole. So an attack by another of the molecules, on another bond or on a capping group may be faster. It also left out structures with a further bridge to a metal, which can be much lower. Most of that search ran on a quicker network that we taught to copy the potential, which then refined the lowest. A second search tried more of the waters on each metal, and other ways of sharing them and their protons, at the minima and saddles of the likelier paths, and a third did so again at those that then seemed to decide the barrier. DFT converged those that seemed clearly lower, and ωB97M-V chose among them. B3LYP-D4 binds each of a metal's ligands about 10 kJ/mol more weakly than ωB97M-V. That, and its liking for H₃O⁺, were then allowed for in choosing those forms, the paths and the side wells. All structures are closed shells, so no path by way of radicals, or of the solid's own electrons and holes, was searched.", "structures_and_vibrations": "B3LYP-D4 in PySCF, in a C-PCM continuum of water with SMD's radii (but at least 2 Å for metals), then converged the lowest candidates, followed each saddle downhill to both its ends by relaxations in short steps, and gave the vibrations, by differences of its forces. Its basis is def2-SVP on H to F, and def2-TZVP on heavier atoms without the main groups' f functions, with diffuse functions on N, chalcogens and halogens. Every structure, vibration and energy here is from DFT or beyond. ", "energies": "Final energies are single points by PySCF, in the def2-TZVPD basis with density fitting, in SMD's continuum of water at 25 °C, with SMD18's radii for Br and I and at least 2 Å for each metal. Elements past Kr have def2's scalar-relativistic core potentials, and there is no other relativity, no spin–orbit coupling and no counterpoise correction. The second continuum is C-PCM, with 1.2 times the van der Waals radii (1.32 Å for H, and at least 2.4 Å for metals) and no surface tensions. The values in a vacuum are on the same structures. There most ions with two or more negative charges don't bind their last electrons, which only the basis holds in. CCSD(T) is a composite estimate of its basis limit in a vacuum, with ωB97M-V's solvation energy added: Hartree–Fock in quadruple zeta, MP2's correlation extrapolated from triple and quadruple zeta (both by PySCF), and Psi4's DLPNO-CCSD(T) less its local MP2 in triple zeta, with its normal cut-offs, but for a tight one on pairs and looser ones on triples. The bases are jun-cc-pV(n+d)Z for H, B to F and Al to Cl, cc-pwCVnZ for the d block, and aug-cc-pwCVnZ less its highest diffuse shell for the heavier p block, with core potentials from Cu on. The d block's outer cores and the heavier p block's d shells are correlated, and other cores are frozen. On 14 small reactions of ours, the local approximation was 0.014 eV (0.6% of their mean size) from canonical CCSD(T) on average, and at most 0.04 eV (3%), and bound every complex a little too weakly.", "charges_and_bond_orders": "Charges, Wiberg's bond orders (both in intrinsic atomic orbitals) and frontier levels are ωB97M-V's in SMD. Atoms are numbered by their lines in that point's own structure, and angles are in degrees.", "free_energies": "A free energy adds to each method's energy the zero-point and thermal terms of a rigid rotor and harmonic oscillator, with Grimme's free-rotor entropy for soft modes, at 1 mol/L. Each state is the lowest arrangement that was found for it, with no symmetry number or entropy of conformers, so values are for one bond. Changes of conformer and of hydrogen bonds, the moves of protons away from an intermediate's centre or within the reactants' and products' complexes, and a metal's uptake of water are all taken to be fast.", "barriers_and_rates": "The barrier is the largest rise in free energy along the path, from the separate reactants, their complex, or any intermediate that is reached before that rise's top. B3LYP-D4, with estimated thermal terms, judges which minima off the path are so reached. But where such a minimum seemed deep enough to raise the barrier, and its way in lay within about 30 kJ/mol of that top, ωB97M-V at 25 °C settles it for all methods. Every method's barrier is along the path that is lowest by ωB97M-V, which needn't be its own lowest. Rates are Eyring's, with no tunnelling or recrossing. The continuum is that of pure water at 25 °C at every temperature, which is a rough stand-in for a hot or concentrated bath, and its own entropy is counted in the energy. Bringing molecules together costs a gas's entropy here, so a barrier from the separate reactants probably grows too fast with temperature, by roughly 15 kJ/mol in 100 K, and these rates give no reliable activation energy."}, "known_errors": "These calculations missed their check against measurements, in every method. On 31 measured rates of molecules in water, ωB97M-V's barriers are 13 kJ/mol (17%) off on average, which is over a hundredfold in rate. It orders 49 of 53 clearly different pairs of molecules' rates rightly, but its differences are about as far off as the measured ones are large. Against 19 etch rates of Si, Ge and their compounds, each taken as one site's barrier, it's 27 kJ/mol (30%) off, and orders only 16 of 21 clear pairs rightly, so it doesn't predict selectivities. Its 22 activation energies are 30 kJ/mol (51%) too low on average. No molecule tested an oxidation, fluoride's attack on Si, or any bond of Si or Ge but Si–O, and nothing tested HfO₂, ZrO₂, a low-k film or any III–V compound but AlN. For metals, ωB97M-V's barriers are 15 kJ/mol (29%) too low on average for eight exchanges on dissolved Al and Ga. Against nine etch rates of metals' oxides they are 44 (54%) too low, and order only 8 of 14 clear pairs rightly. In our own tests, three new searches in place of the one, with an earlier and less thorough way of following them up, moved 102 barriers by 4 kJ/mol (6%) on average, 13 of them by over 10, and by at most 26. Converging and vibrating the structures again in a triple-zeta basis on every atom moved 21 smaller cases' barriers by 1.2 kJ/mol (1.4%) on average, and by at most 4. The forces leave out the grid's response. Adding it, on a finer grid, moved 34 structures' free energies by 0.3 kJ/mol on average (0.4% of a typical barrier), and by at most 3.", "separate_reactants": {"about": "The zero of every level is the cluster alone at 1 mol/L, and the etchant together with its waters at 1 mol/L, each in the continuum. Its metal has taken up no more water there, so the other levels include any that it then binds. The etchant's waters are arranged as in a further search, for forms with fewer hydrogen bonds, whose softer vibrations lower the free energy. ", "cluster": {"centre": "Ta6", "centre's_charge": 2.02, "centre's_neighbours": [{"atoms": "Ta6–O5", "group": "O(Ta), which leaves", "length_ang": 1.925, "bond_order": 0.86, "charge": -0.82, "hydrogen_bonds_accepted": 0}, {"atoms": "Ta6–O7", "group": "O", "length_ang": 1.758, "bond_order": 1.72, "charge": -0.82, "hydrogen_bonds_accepted": 0, "angle_from_the_leaving_atom": 108}, {"atoms": "Ta6–O8", "group": "OH", "length_ang": 1.923, "bond_order": 0.92, "charge": -0.82, "hydrogen_bonds_accepted": 0, "angle_from_the_leaving_atom": 110}, {"atoms": "Ta6–O9", "group": "OH", "length_ang": 1.923, "bond_order": 0.91, "charge": -0.82, "hydrogen_bonds_accepted": 0, "angle_from_the_leaving_atom": 110}], "highest_filled_eV": -11.182, "lowest_empty_eV": 0.544}, "etchant_with_its_waters": {"molecules": "HO₂⁻ + 3 H₂O", "highest_filled_eV": -8.871, "imaginary_modes_counted_as_real_per_cm": ["54i"]}}, "mechanism": "binding first: the metal takes a new group, beside its waters or in place of one, and the bond breaks afterwards", "lowest_path_found": [{"point": "the reactants' complex", "molecules": "Ta₂H₉O₁₀⁻ + H₂O₂", "free_energy_at_25_C_kJ_per_mol": {"ωB97M-V": -112.3, "PBE0-D3(BJ)": -92.8, "r²SCAN-D4": -110.8, "LC-ωPBE-D3(BJ)": -109.1, "ωB97M-V in C-PCM": -165.9}, "energy_without_thermal_terms_by_ωB97M-V_kJ_per_mol": -200.8, "centre": "Ta6", "centre's_charge": 1.94, "centre's_neighbours": [{"atoms": "Ta6–O5", "group": "O(Ta), which leaves", "length_ang": 1.97, "bond_order": 0.75, "charge": -0.83, "hydrogen_bonds_accepted": 0}, {"atoms": "Ta6–O7", "group": "O", "length_ang": 1.776, "bond_order": 1.64, "charge": -0.86, "hydrogen_bonds_accepted": 0, "angle_from_the_leaving_atom": 106}, {"atoms": "Ta6–O8", "group": "OH", "length_ang": 1.981, "bond_order": 0.79, "charge": -0.88, "hydrogen_bonds_accepted": 0, "angle_from_the_leaving_atom": 152}, {"atoms": "Ta6–O9", "group": "OH", "length_ang": 2.034, "bond_order": 0.63, "charge": -0.86, "hydrogen_bonds_accepted": 1, "angle_from_the_leaving_atom": 85}, {"atoms": "Ta6–O13", "group": "OH", "length_ang": 2.037, "bond_order": 0.62, "charge": -0.86, "hydrogen_bonds_accepted": 1, "angle_from_the_leaving_atom": 83}], "imaginary_modes_counted_as_real_per_cm": ["34i"]}, {"point": "saddle 1", "what": "Between the two ends of its descents, Ta6–O11 forms.", "unstable_mode_per_cm": "42i", "that_mode_mostly_changes": ["Ta6–O11"], "free_energy_at_25_C_kJ_per_mol": {"ωB97M-V": -106.5, "PBE0-D3(BJ)": -83.9, "r²SCAN-D4": -104.1, "LC-ωPBE-D3(BJ)": -102.6, "ωB97M-V in C-PCM": -162.8}, "energy_without_thermal_terms_by_ωB97M-V_kJ_per_mol": -195.5, "centre": "Ta6", "centre's_charge": 1.92, "centre's_neighbours": [{"atoms": "Ta6–O5", "group": "O(Ta), which leaves", "length_ang": 1.969, "bond_order": 0.76, "charge": -0.82, "hydrogen_bonds_accepted": 0}, {"atoms": "Ta6–O7", "group": "OH", "length_ang": 2.05, "bond_order": 0.6, "charge": -0.86, "hydrogen_bonds_accepted": 1, "angle_from_the_leaving_atom": 84}, {"atoms": "Ta6–O8", "group": "OH", "length_ang": 1.979, "bond_order": 0.8, "charge": -0.87, "hydrogen_bonds_accepted": 0, "angle_from_the_leaving_atom": 94}, {"atoms": "Ta6–O9", "group": "OH", "length_ang": 2.044, "bond_order": 0.62, "charge": -0.89, "hydrogen_bonds_accepted": 1, "angle_from_the_leaving_atom": 143}, {"atoms": "Ta6–O11", "group": "OH(O)", "length_ang": 3.149, "bond_order": 0.04, "charge": -0.46, "hydrogen_bonds_accepted": 0, "angle_from_the_leaving_atom": 79}, {"atoms": "Ta6–O12", "group": "O", "length_ang": 1.775, "bond_order": 1.65, "charge": -0.84, "hydrogen_bonds_accepted": 0, "angle_from_the_leaving_atom": 107}], "other_imaginary_modes_counted_as_real_per_cm": ["28i"]}, {"point": "intermediate 1", "what": "an intermediate with the bond whole, and a new group other than water on the metal", "molecules": "Ta₂H₁₁O₁₂⁻", "free_energy_at_25_C_kJ_per_mol": {"ωB97M-V": -120.7, "PBE0-D3(BJ)": -94.5, "r²SCAN-D4": -117.3, "LC-ωPBE-D3(BJ)": -117.2, "ωB97M-V in C-PCM": -180.4}, "energy_without_thermal_terms_by_ωB97M-V_kJ_per_mol": -213.0, "centre": "Ta6", "centre's_charge": 1.89, "centre's_neighbours": [{"atoms": "Ta6–O5", "group": "O(Ta), which leaves", "length_ang": 2.0, "bond_order": 0.69, "charge": -0.82, "hydrogen_bonds_accepted": 0}, {"atoms": "Ta6–O7", "group": "OH", "length_ang": 1.983, "bond_order": 0.79, "charge": -0.87, "hydrogen_bonds_accepted": 0, "angle_from_the_leaving_atom": 159}, {"atoms": "Ta6–O8", "group": "O", "length_ang": 1.78, "bond_order": 1.64, "charge": -0.85, "hydrogen_bonds_accepted": 0, "angle_from_the_leaving_atom": 101}, {"atoms": "Ta6–O9", "group": "OH", "length_ang": 2.05, "bond_order": 0.6, "charge": -0.86, "hydrogen_bonds_accepted": 1, "angle_from_the_leaving_atom": 84}, {"atoms": "Ta6–O11", "group": "OH(O)", "length_ang": 2.553, "bond_order": 0.15, "charge": -0.43, "hydrogen_bonds_accepted": 0, "angle_from_the_leaving_atom": 80}, {"atoms": "Ta6–O12", "group": "OH", "length_ang": 2.038, "bond_order": 0.63, "charge": -0.88, "hydrogen_bonds_accepted": 1, "angle_from_the_leaving_atom": 88}]}, {"point": "saddle 2", "what": "Between the two ends of its descents, H19 moves from O11 to O4.", "unstable_mode_per_cm": "512i", "that_mode_mostly_changes": ["O11–H19", "O4–H19"], "free_energy_at_25_C_kJ_per_mol": {"ωB97M-V": -113.7, "PBE0-D3(BJ)": -88.5, "r²SCAN-D4": -115.4, "LC-ωPBE-D3(BJ)": -111.3, "ωB97M-V in C-PCM": -170.7}, "energy_without_thermal_terms_by_ωB97M-V_kJ_per_mol": -200.2, "centre": "Ta6", "centre's_charge": 1.88, "centre's_neighbours": [{"atoms": "Ta6–O5", "group": "O(Ta), which leaves", "length_ang": 1.976, "bond_order": 0.75, "charge": -0.83, "hydrogen_bonds_accepted": 0}, {"atoms": "Ta6–O7", "group": "OH", "length_ang": 2.018, "bond_order": 0.68, "charge": -0.87, "hydrogen_bonds_accepted": 1, "angle_from_the_leaving_atom": 150}, {"atoms": "Ta6–O8", "group": "OH", "length_ang": 1.959, "bond_order": 0.84, "charge": -0.85, "hydrogen_bonds_accepted": 0, "angle_from_the_leaving_atom": 97}, {"atoms": "Ta6–O9", "group": "OH₂", "length_ang": 2.262, "bond_order": 0.32, "charge": -0.73, "hydrogen_bonds_accepted": 0, "angle_from_the_leaving_atom": 80}, {"atoms": "Ta6–O11", "group": "O(O)", "length_ang": 2.331, "bond_order": 0.27, "charge": -0.5, "hydrogen_bonds_accepted": 1, "angle_from_the_leaving_atom": 80}, {"atoms": "Ta6–O12", "group": "O", "length_ang": 1.778, "bond_order": 1.67, "charge": -0.84, "hydrogen_bonds_accepted": 0, "angle_from_the_leaving_atom": 102}], "other_changing_bonds": [{"atoms": "O4–H19", "length_ang": 1.189, "bond_order": 0.44}, {"atoms": "O11–H19", "length_ang": 1.221, "bond_order": 0.4}]}, {"point": "intermediate 2", "what": "an intermediate with the bond whole, and a new group other than water on the metal", "molecules": "Ta₂H₁₁O₁₂⁻", "free_energy_at_25_C_kJ_per_mol": {"ωB97M-V": -144.5, "PBE0-D3(BJ)": -115.8, "r²SCAN-D4": -150.2, "LC-ωPBE-D3(BJ)": -140.7, "ωB97M-V in C-PCM": -207.4}, "energy_without_thermal_terms_by_ωB97M-V_kJ_per_mol": -234.5, "centre": "Ta6", "centre's_charge": 1.94, "centre's_neighbours": [{"atoms": "Ta6–O5", "group": "O(Ta), which leaves", "length_ang": 2.005, "bond_order": 0.69, "charge": -0.82, "hydrogen_bonds_accepted": 0}, {"atoms": "Ta6–O7", "group": "OH", "length_ang": 2.092, "bond_order": 0.55, "charge": -0.86, "hydrogen_bonds_accepted": 1, "angle_from_the_leaving_atom": 84}, {"atoms": "Ta6–O8", "group": "OH", "length_ang": 2.021, "bond_order": 0.71, "charge": -0.89, "hydrogen_bonds_accepted": 0, "angle_from_the_leaving_atom": 93}, {"atoms": "Ta6–O9", "group": "OH", "length_ang": 1.992, "bond_order": 0.76, "charge": -0.88, "hydrogen_bonds_accepted": 0, "angle_from_the_leaving_atom": 167}, {"atoms": "Ta6–O10", "group": "OH(O)", "length_ang": 2.206, "bond_order": 0.36, "charge": -0.41, "hydrogen_bonds_accepted": 0, "angle_from_the_leaving_atom": 83}, {"atoms": "Ta6–O11", "group": "O(O)", "length_ang": 2.053, "bond_order": 0.6, "charge": -0.51, "hydrogen_bonds_accepted": 0, "angle_from_the_leaving_atom": 86}, {"atoms": "Ta6–O13", "group": "OH", "length_ang": 1.99, "bond_order": 0.8, "charge": -0.85, "hydrogen_bonds_accepted": 0, "angle_from_the_leaving_atom": 98}]}, {"point": "saddle 3", "what": "Between the two ends of its descents, Ta6–O10 goes from 2.21 to 2.08 Å and H23 moves from O10 to O14.", "unstable_mode_per_cm": "555i", "that_mode_mostly_changes": ["O14–H23", "O10–H23"], "free_energy_at_25_C_kJ_per_mol": {"ωB97M-V": -145.2, "PBE0-D3(BJ)": -118.6, "r²SCAN-D4": -154.9, "LC-ωPBE-D3(BJ)": -142.9, "ωB97M-V in C-PCM": -203.5}, "energy_without_thermal_terms_by_ωB97M-V_kJ_per_mol": -230.4, "note": "By ωB97M-V, with the thermal terms, it lies under a neighbouring minimum, and so is no barrier from that side.", "centre": "Ta6", "centre's_charge": 1.93, "centre's_neighbours": [{"atoms": "Ta6–O5", "group": "O(Ta), which leaves", "length_ang": 2.02, "bond_order": 0.65, "charge": -0.82, "hydrogen_bonds_accepted": 0}, {"atoms": "Ta6–O7", "group": "OH", "length_ang": 1.996, "bond_order": 0.75, "charge": -0.89, "hydrogen_bonds_accepted": 0, "angle_from_the_leaving_atom": 169}, {"atoms": "Ta6–O8", "group": "OH", "length_ang": 2.001, "bond_order": 0.78, "charge": -0.87, "hydrogen_bonds_accepted": 0, "angle_from_the_leaving_atom": 97}, {"atoms": "Ta6–O9", "group": "OH", "length_ang": 2.024, "bond_order": 0.71, "charge": -0.9, "hydrogen_bonds_accepted": 0, "angle_from_the_leaving_atom": 92}, {"atoms": "Ta6–O10", "group": "OH(O)", "length_ang": 2.155, "bond_order": 0.42, "charge": -0.44, "hydrogen_bonds_accepted": 0, "angle_from_the_leaving_atom": 83}, {"atoms": "Ta6–O11", "group": "O(O)", "length_ang": 2.04, "bond_order": 0.63, "charge": -0.52, "hydrogen_bonds_accepted": 0, "angle_from_the_leaving_atom": 87}, {"atoms": "Ta6–O12", "group": "OH", "length_ang": 2.099, "bond_order": 0.54, "charge": -0.86, "hydrogen_bonds_accepted": 1, "angle_from_the_leaving_atom": 85}], "other_changing_bonds": [{"atoms": "O10–H23", "length_ang": 1.186, "bond_order": 0.44}, {"atoms": "O14–H23", "length_ang": 1.227, "bond_order": 0.4}]}, {"point": "intermediate 3", "what": "an intermediate with the bond whole, and a new group other than water on the metal", "molecules": "Ta₂H₁₁O₁₂⁻", "free_energy_at_25_C_kJ_per_mol": {"ωB97M-V": -162.4, "PBE0-D3(BJ)": -133.7, "r²SCAN-D4": -166.8, "LC-ωPBE-D3(BJ)": -157.7, "ωB97M-V in C-PCM": -220.8}, "energy_without_thermal_terms_by_ωB97M-V_kJ_per_mol": -257.7, "centre": "Ta6", "centre's_charge": 1.92, "centre's_neighbours": [{"atoms": "Ta6–O5", "group": "O(Ta), which leaves", "length_ang": 1.934, "bond_order": 0.86, "charge": -0.82, "hydrogen_bonds_accepted": 0}, {"atoms": "Ta6–O7", "group": "OH₂", "length_ang": 2.268, "bond_order": 0.32, "charge": -0.73, "hydrogen_bonds_accepted": 0, "angle_from_the_leaving_atom": 81}, {"atoms": "Ta6–O8", "group": "OH", "length_ang": 1.994, "bond_order": 0.76, "charge": -0.88, "hydrogen_bonds_accepted": 0, "angle_from_the_leaving_atom": 96}, {"atoms": "Ta6–O9", "group": "OH₂", "length_ang": 2.262, "bond_order": 0.32, "charge": -0.72, "hydrogen_bonds_accepted": 0, "angle_from_the_leaving_atom": 80}, {"atoms": "Ta6–O10", "group": "O(O)", "length_ang": 1.979, "bond_order": 0.75, "charge": -0.5, "hydrogen_bonds_accepted": 0, "angle_from_the_leaving_atom": 102}, {"atoms": "Ta6–O11", "group": "O(O)", "length_ang": 1.998, "bond_order": 0.7, "charge": -0.52, "hydrogen_bonds_accepted": 0, "angle_from_the_leaving_atom": 95}, {"atoms": "Ta6–O12", "group": "OH", "length_ang": 1.976, "bond_order": 0.79, "charge": -0.86, "hydrogen_bonds_accepted": 0, "angle_from_the_leaving_atom": 157}]}, {"point": "saddle 4", "what": "Between the two ends of its descents, H22 moves from O12 to O13 and H24 moves from O13 to O5.", "unstable_mode_per_cm": "675i", "that_mode_mostly_changes": ["O5–H24", "O12–H22", "O13–H24", "O13–H22"], "free_energy_at_25_C_kJ_per_mol": {"ωB97M-V": -93.1, "PBE0-D3(BJ)": -79.3, "r²SCAN-D4": -110.3, "LC-ωPBE-D3(BJ)": -92.6, "ωB97M-V in C-PCM": -140.4}, "energy_without_thermal_terms_by_ωB97M-V_kJ_per_mol": -180.5, "centre": "Ta6", "centre's_charge": 1.94, "centre's_neighbours": [{"atoms": "Ta6–O5", "group": "O(Ta), which leaves", "length_ang": 2.107, "bond_order": 0.52, "charge": -0.86, "hydrogen_bonds_accepted": 1}, {"atoms": "Ta6–O7", "group": "OH", "length_ang": 1.943, "bond_order": 0.89, "charge": -0.84, "hydrogen_bonds_accepted": 0, "angle_from_the_leaving_atom": 88}, {"atoms": "Ta6–O8", "group": "OH", "length_ang": 2.001, "bond_order": 0.75, "charge": -0.88, "hydrogen_bonds_accepted": 0, "angle_from_the_leaving_atom": 151}, {"atoms": "Ta6–O9", "group": "OH₂", "length_ang": 2.255, "bond_order": 0.34, "charge": -0.72, "hydrogen_bonds_accepted": 0, "angle_from_the_leaving_atom": 76}, {"atoms": "Ta6–O10", "group": "O(O)", "length_ang": 1.985, "bond_order": 0.73, "charge": -0.5, "hydrogen_bonds_accepted": 0, "angle_from_the_leaving_atom": 82}, {"atoms": "Ta6–O11", "group": "O(O)", "length_ang": 1.987, "bond_order": 0.73, "charge": -0.51, "hydrogen_bonds_accepted": 0, "angle_from_the_leaving_atom": 125}, {"atoms": "Ta6–O12", "group": "OH", "length_ang": 2.107, "bond_order": 0.52, "charge": -0.83, "hydrogen_bonds_accepted": 1, "angle_from_the_leaving_atom": 84}], "other_changing_bonds": [{"atoms": "O5–H24", "length_ang": 1.342, "bond_order": 0.3}, {"atoms": "O12–H22", "length_ang": 1.353, "bond_order": 0.3}, {"atoms": "O13–H22", "length_ang": 1.103, "bond_order": 0.53}, {"atoms": "O13–H24", "length_ang": 1.113, "bond_order": 0.52}]}, {"point": "intermediate 4", "what": "an intermediate with the bond whole, and a new group other than water on the metal", "molecules": "Ta₂H₁₁O₁₂⁻", "free_energy_at_25_C_kJ_per_mol": {"ωB97M-V": -145.7, "PBE0-D3(BJ)": -116.7, "r²SCAN-D4": -146.4, "LC-ωPBE-D3(BJ)": -140.9, "ωB97M-V in C-PCM": -199.0}, "energy_without_thermal_terms_by_ωB97M-V_kJ_per_mol": -241.8, "centre": "Ta6", "centre's_charge": 1.94, "centre's_neighbours": [{"atoms": "Ta6–O5", "group": "OH(Ta), which leaves", "length_ang": 2.157, "bond_order": 0.45, "charge": -0.82, "hydrogen_bonds_accepted": 0}, {"atoms": "Ta6–O7", "group": "OH", "length_ang": 2.034, "bond_order": 0.64, "charge": -0.85, "hydrogen_bonds_accepted": 1, "angle_from_the_leaving_atom": 81}, {"atoms": "Ta6–O8", "group": "OH", "length_ang": 1.988, "bond_order": 0.78, "charge": -0.86, "hydrogen_bonds_accepted": 0, "angle_from_the_leaving_atom": 77}, {"atoms": "Ta6–O9", "group": "OH₂", "length_ang": 2.238, "bond_order": 0.34, "charge": -0.73, "hydrogen_bonds_accepted": 0, "angle_from_the_leaving_atom": 79}, {"atoms": "Ta6–O10", "group": "O(O)", "length_ang": 1.998, "bond_order": 0.71, "charge": -0.51, "hydrogen_bonds_accepted": 0, "angle_from_the_leaving_atom": 156}, {"atoms": "Ta6–O11", "group": "O(O)", "length_ang": 1.981, "bond_order": 0.75, "charge": -0.5, "hydrogen_bonds_accepted": 0, "angle_from_the_leaving_atom": 158}, {"atoms": "Ta6–O12", "group": "OH", "length_ang": 1.97, "bond_order": 0.82, "charge": -0.85, "hydrogen_bonds_accepted": 0, "angle_from_the_leaving_atom": 89}]}, {"point": "held point 1", "what": "No lower saddle was found for this part, in which Ta6–O5 breaks. In its place this is the structure relaxed with O5–Ta6 held apart, from which DFT falls to the bonded side when it's let go.", "force_left_on_that_bond_eV_per_ang": 0.04, "free_energy_at_25_C_kJ_per_mol": {"ωB97M-V": -93.5, "PBE0-D3(BJ)": -69.1, "r²SCAN-D4": -97.7, "LC-ωPBE-D3(BJ)": -89.6, "ωB97M-V in C-PCM": -143.1}, "energy_without_thermal_terms_by_ωB97M-V_kJ_per_mol": -176.3, "centre": "Ta6", "centre's_charge": 1.99, "centre's_neighbours": [{"atoms": "Ta6–O5", "group": "OH(Ta), which leaves", "length_ang": 3.739, "bond_order": 0, "charge": -0.85, "hydrogen_bonds_accepted": 0}, {"atoms": "Ta6–O7", "group": "OH", "length_ang": 1.961, "bond_order": 0.83, "charge": -0.84, "hydrogen_bonds_accepted": 0, "angle_from_the_leaving_atom": 67}, {"atoms": "Ta6–O8", "group": "OH", "length_ang": 1.996, "bond_order": 0.73, "charge": -0.83, "hydrogen_bonds_accepted": 1, "angle_from_the_leaving_atom": 83}, {"atoms": "Ta6–O9", "group": "OH", "length_ang": 1.944, "bond_order": 0.89, "charge": -0.82, "hydrogen_bonds_accepted": 0, "angle_from_the_leaving_atom": 156}, {"atoms": "Ta6–O10", "group": "O(O)", "length_ang": 1.991, "bond_order": 0.7, "charge": -0.53, "hydrogen_bonds_accepted": 0, "angle_from_the_leaving_atom": 75}, {"atoms": "Ta6–O11", "group": "O(O)", "length_ang": 2.009, "bond_order": 0.67, "charge": -0.53, "hydrogen_bonds_accepted": 0, "angle_from_the_leaving_atom": 116}, {"atoms": "Ta6–O12", "group": "OH", "length_ang": 2.064, "bond_order": 0.6, "charge": -0.86, "hydrogen_bonds_accepted": 1, "angle_from_the_leaving_atom": 67}]}, {"point": "the products' complex", "molecules": "TaH₇O₇ + TaH₄O₅⁻", "free_energy_at_25_C_kJ_per_mol": {"ωB97M-V": -117.1, "PBE0-D3(BJ)": -97.8, "r²SCAN-D4": -123.5, "LC-ωPBE-D3(BJ)": -111.9, "ωB97M-V in C-PCM": -164.8}, "energy_without_thermal_terms_by_ωB97M-V_kJ_per_mol": -206.6, "centre": "Ta6", "centre's_charge": 1.92, "centre's_neighbours": [{"atoms": "Ta6–O5", "group": "OH(Ta), which leaves", "length_ang": 4.309, "bond_order": 0, "charge": -0.83, "hydrogen_bonds_accepted": 1}, {"atoms": "Ta6–O7", "group": "OH₂", "length_ang": 2.25, "bond_order": 0.33, "charge": -0.72, "hydrogen_bonds_accepted": 0}, {"atoms": "Ta6–O8", "group": "OH", "length_ang": 1.926, "bond_order": 0.92, "charge": -0.83, "hydrogen_bonds_accepted": 0}, {"atoms": "Ta6–O9", "group": "OH", "length_ang": 1.983, "bond_order": 0.77, "charge": -0.88, "hydrogen_bonds_accepted": 0}, {"atoms": "Ta6–O10", "group": "O(O)", "length_ang": 1.993, "bond_order": 0.71, "charge": -0.51, "hydrogen_bonds_accepted": 0}, {"atoms": "Ta6–O11", "group": "O(O)", "length_ang": 1.979, "bond_order": 0.74, "charge": -0.5, "hydrogen_bonds_accepted": 0}, {"atoms": "Ta6–O12", "group": "OH", "length_ang": 1.998, "bond_order": 0.74, "charge": -0.88, "hydrogen_bonds_accepted": 0}, {"atoms": "Ta6–O13", "group": "OH₂", "length_ang": 2.269, "bond_order": 0.32, "charge": -0.72, "hydrogen_bonds_accepted": 0}]}], "barrier": {"at_25_C_kJ_per_mol": {"ωB97M-V": 69.3, "PBE0-D3(BJ)": 64.7, "r²SCAN-D4": 69.1, "LC-ωPBE-D3(BJ)": 68.1, "ωB97M-V in C-PCM": 80.4}, "range_over_the_methods_kJ_per_mol": 15.7, "that_range_as_percent_of_ωB97M-V's_barrier": 23, "by_ωB97M-V_it_runs": "from intermediate 3 to saddle 4", "its_parts_by_ωB97M-V_kJ_per_mol": {"energy_in_a_vacuum": 71.4, "the_continuum": 5.8, "zero_point_energy": -10.2, "thermal_enthalpy": -3.6, "minus_T_times_entropy": 5.9}, "the_same_rise_by_the_structures'_B3LYP-D4_kJ_per_mol": 57.6}, "rates": [{"celsius": 25, "barrier_by_ωB97M-V_kJ_per_mol": 69.3, "log10_of_the_rate_per_second_with_1_mol_per_L_of_etchant": {"ωB97M-V": 0.7, "PBE0-D3(BJ)": 1.5, "r²SCAN-D4": 0.7, "LC-ωPBE-D3(BJ)": 0.9, "ωB97M-V in C-PCM": -1.3}}, {"celsius": 80, "barrier_by_ωB97M-V_kJ_per_mol": 70.6, "log10_of_the_rate_per_second_with_1_mol_per_L_of_etchant": {"ωB97M-V": 2.4, "PBE0-D3(BJ)": 3.4, "r²SCAN-D4": 2.7, "LC-ωPBE-D3(BJ)": 2.9, "ωB97M-V in C-PCM": 0.8}}], "net_reaction": {"about": "That bond's reaction with the neutral reagent, between separate molecules in the continuum with no explicit water, each at 1 mol/L but for water, which is pure. Against eight measured equilibria, ωB97M-V's net reactions are 28 kJ/mol (109%) too favourable for the four in which HF replaces a borate's OH, and 6 (47%) off on average for the rest.", "smiles": "OO + [O]=[Ta]([OH])([OH])[O][Ta](=[O])([OH])[OH] >> [O]=[Ta]([OH])([OH])[OH] + [O]=[Ta]([OH])([OH])[O]O", "free_energy_at_25_C_kJ_per_mol": {"ωB97M-V": 22.6, "PBE0-D3(BJ)": 24.2, "r²SCAN-D4": 15.9, "LC-ωPBE-D3(BJ)": 27.6, "CCSD(T)": 27.3, "ωB97M-V in C-PCM": 22.7}, "energy_without_thermal_terms_by_ωB97M-V_kJ_per_mol": 31.1}, "other_saddles_or_held_points": {"about": "These are the structures' own B3LYP-D4 energies, with no thermal terms, above the reactants' complex. None is on the paths above.", "list": [{"between": ["an intermediate with the bond whole, and a new group other than water on the metal", "an intermediate with the bond whole, and a new group other than water on the metal"], "is_a_saddle": true, "energy_kJ_per_mol": 21.9, "changing_bonds_ang": ["O–H 1.14", "O–H 1.28"]}, {"between": ["the reactants' complex", "intermediate 2"], "is_a_saddle": true, "energy_kJ_per_mol": 30.1, "changing_bonds_ang": ["O–H 1.56", "Ta–O 3.15"]}, {"between": ["intermediate 4", "an intermediate with the bond whole, and a new group other than water on the metal"], "is_a_saddle": true, "energy_kJ_per_mol": 32.7, "changing_bonds_ang": ["O–H 1.35", "O–H 1.40", "O–H 1.07", "O–H 1.10"]}, {"between": ["an intermediate with the bond whole, and a new group other than water on the metal", "a side reaction's product"], "is_a_saddle": true, "energy_kJ_per_mol": 33.3, "changing_bonds_ang": ["O–Ta 3.75", "Ta–O 3.33"]}, {"between": ["the reactants' complex", "an intermediate with the bond whole, and a new group other than water on the metal"], "is_a_saddle": true, "energy_kJ_per_mol": 39.6, "changing_bonds_ang": ["Ta–O 3.07"]}, {"between": ["intermediate 4", "intermediate 2"], "is_a_saddle": true, "energy_kJ_per_mol": 41.2, "changing_bonds_ang": ["O–H 1.34", "O–H 1.44", "O–H 1.06", "O–H 1.12"]}, {"between": ["the products' complex", "intermediate 3"], "is_a_saddle": true, "energy_kJ_per_mol": 45.0, "changing_bonds_ang": ["O–Ta 3.54", "O–H 1.50", "O–H 1.04"]}, {"between": ["intermediate 1", "an intermediate with the bond whole, and a new group other than water on the metal"], "is_a_saddle": true, "energy_kJ_per_mol": 51.1, "changing_bonds_ang": ["O–H 1.34", "O–H 1.46", "O–H 1.06", "O–H 1.12"]}, {"between": ["the products' complex", "an intermediate with the bond whole, and a new group other than water on the metal"], "is_a_saddle": true, "energy_kJ_per_mol": 51.2, "changing_bonds_ang": ["O–Ta 3.28"]}]}, "starts_in_the_search": 7222, "series": ["MO(OH)₂–OMO(OH)₂, in which what changes is the element M", "TaO(OH)₂–OTaO(OH)₂ with each etchant"], "structures_ang": {"the separate cluster": ["O -0.142 1.440 -2.378", "Ta -0.532 1.682 -0.681", "O -2.404 2.093 -0.513", "O 0.510 3.146 0.005", "O -0.118 0.062 0.274", "Ta 0.558 -1.716 0.570", "O 1.246 -2.305 -0.937", "O -0.866 -2.887 1.118", "O 1.922 -1.690 1.924", "H -3.028 2.115 -1.255", "H 1.171 3.635 -0.509", "H -1.169 -3.655 0.610", "H 2.852 -1.922 1.772"], "the reactants' complex": ["O -1.386 3.111 0.377", "Ta -1.261 1.119 0.284", "O 0.432 1.431 -0.783", "O -2.761 1.104 1.539", "O -0.694 -0.696 0.581", "Ta 0.718 -2.062 0.724", "O 0.048 -3.362 1.731", "O 2.547 -2.734 0.363", "O 0.234 -2.507 -1.201", "O -0.703 -0.774 -2.911", "O 0.455 0.072 -3.081", "O -2.321 0.759 -1.289", "O 1.558 -0.709 1.995", "O 0.094 1.408 2.098", "H 0.785 2.318 -0.938", "H -3.074 1.832 2.094", "H 3.179 -2.216 -0.157", "H -0.366 -1.484 -2.272", "H 0.466 0.608 -2.233", "H 0.594 2.239 2.114", "H 0.775 -3.180 -1.638", "H -1.874 0.201 -1.972", "H 2.464 -0.842 2.307", "H -0.675 3.714 0.120", "H 0.766 0.651 2.148"], "saddle 1": ["O -1.507 3.030 -0.799", "Ta -0.619 1.358 -1.294", "O 0.808 2.242 -2.272", "O -2.272 0.289 -0.169", "O 0.314 1.134 0.375", "Ta 0.858 0.087 1.951", "O -1.025 -0.712 1.811", "O 2.792 0.242 1.561", "O 1.204 -1.822 2.595", "O 1.179 -3.002 0.179", "O 1.760 -1.810 -0.396", "O 0.740 1.163 3.357", "O -0.081 -0.531 -1.748", "O -1.905 1.190 -2.806", "H 1.592 1.761 -2.576", "H -2.984 0.869 0.142", "H 3.119 -0.356 0.870", "H 2.095 -1.964 2.948", "H 1.002 -1.391 -0.910", "H 1.134 -2.734 1.140", "H -1.180 -1.622 2.100", "H -0.468 -0.996 -2.503", "H -2.342 3.371 -1.148", "H -1.874 -0.164 0.659", "H -2.340 0.367 -3.065"], "intermediate 1": ["O -1.552 -1.389 -2.685", "Ta -1.608 -0.386 -0.985", "O -0.822 -2.188 0.100", "O -3.317 -1.246 -0.520", "O 0.257 -0.003 -1.005", "Ta 2.092 0.123 -0.220", "O 3.513 0.427 1.129", "O 3.076 -0.427 -1.596", "O 1.594 -1.629 0.720", "O 0.797 2.419 1.831", "O 0.714 0.979 1.751", "O 1.995 2.142 -0.486", "O -1.628 0.554 0.832", "O -2.346 1.194 -1.861", "H -1.344 -2.547 0.833", "H -3.516 -1.949 0.113", "H 0.134 -2.044 0.434", "H 1.485 2.443 -1.253", "H -0.256 0.822 1.463", "H 1.235 2.608 0.951", "H 3.288 0.708 2.028", "H -2.416 0.525 1.392", "H -0.764 -1.377 -3.248", "H 1.888 -1.763 1.632", "H -2.500 2.003 -1.352"], "saddle 2": ["O -1.769 1.355 -0.238", "Ta -0.325 1.008 -1.646", "O 0.244 2.851 -1.969", "O -0.830 -1.075 -1.303", "O 0.826 0.826 -0.111", "Ta 1.306 0.023 1.629", "O 0.970 -1.331 3.088", "O 3.089 -0.606 1.118", "O -0.916 0.311 1.943", "O -0.203 -2.827 1.283", "O 0.551 -1.870 0.499", "O 1.695 1.459 2.602", "O 0.896 0.292 -3.015", "O -1.814 1.072 -2.961", "H -2.706 1.259 -0.460", "H -0.800 -1.672 -2.064", "H 3.875 -0.105 1.380", "H -1.358 0.717 1.118", "H -0.180 -1.533 -0.419", "H 0.048 -2.519 2.193", "H 0.692 -1.019 3.961", "H -1.390 -0.512 2.139", "H 0.948 -0.636 -3.283", "H -0.094 3.360 -2.720", "H -2.755 1.173 -2.764"], "intermediate 2": ["O 3.088 1.253 -0.130", "Ta 1.192 1.509 -0.435", "O 1.399 2.822 -1.900", "O 1.021 2.925 0.913", "O 0.544 0.065 0.624", "Ta -0.692 -1.485 0.927", "O -2.167 -0.184 0.215", "O 0.573 -2.357 2.240", "O -1.983 -2.994 0.775", "O -0.424 -1.786 -1.242", "O 0.503 -2.518 -0.386", "O -1.009 1.878 -0.701", "O -1.471 -0.898 2.661", "O 0.954 0.146 -1.969", "H 1.166 2.722 -2.833", "H 0.208 3.420 1.084", "H 1.287 -2.869 1.833", "H -1.990 -3.588 0.011", "H 0.154 -0.987 -1.636", "H -1.301 2.067 -1.605", "H -2.806 0.082 0.892", "H -1.553 1.065 -0.362", "H -1.058 -1.277 3.451", "H 3.425 0.569 0.469", "H 0.942 0.420 -2.897"], "saddle 3": ["O -0.572 -1.040 1.825", "Ta -1.420 0.846 0.964", "O -2.139 2.476 0.205", "O -3.099 0.282 1.841", "O 0.154 0.829 -0.092", "Ta 1.546 -0.187 -1.145", "O 2.664 -1.485 -2.170", "O 3.139 0.443 -0.109", "O 2.068 1.467 -2.189", "O -0.139 -1.398 -1.725", "O 0.171 -0.306 -2.647", "O 1.504 -1.525 0.472", "O -0.711 1.683 2.574", "O -2.032 -0.517 -0.526", "H -0.157 1.259 3.245", "H -3.671 -0.473 1.650", "H -3.001 2.827 0.479", "H -2.752 -1.143 -0.366", "H 1.499 1.657 -2.948", "H 0.313 -1.292 1.341", "H -0.412 -1.071 2.780", "H 2.292 -1.443 1.028", "H -1.110 -1.026 -1.155", "H 3.599 1.201 -0.497", "H 2.264 -2.065 -2.833"], "intermediate 3": ["O 2.617 -1.819 0.272", "Ta 1.919 0.037 0.244", "O 0.827 0.002 1.977", "O 1.140 1.939 0.000", "O 0.262 -0.654 -0.545", "Ta -1.648 -0.656 -0.850", "O -1.651 -0.114 1.352", "O -1.996 -2.426 -0.001", "O -1.261 1.574 -0.848", "O -1.789 -1.710 -2.519", "O -1.508 -0.287 -2.809", "O -3.519 -0.041 -0.690", "O 3.427 0.616 1.396", "O 2.948 0.408 -1.400", "H 1.103 0.531 2.738", "H 1.607 2.572 -0.564", "H -2.127 -3.179 -0.594", "H -1.887 2.103 -0.330", "H -0.325 1.800 -0.506", "H -3.829 0.751 -0.230", "H -0.696 -0.066 1.711", "H 3.414 0.635 2.362", "H 2.143 -2.518 -0.201", "H -2.131 -0.751 1.903", "H 2.961 1.254 -1.869"], "saddle 4": ["O 2.032 1.754 -1.350", "Ta 2.162 0.530 -0.054", "O 3.059 -1.113 -0.759", "O 3.895 1.005 0.787", "O 0.430 -0.410 -0.227", "Ta -1.509 0.146 -0.833", "O -0.723 1.723 -1.651", "O -3.254 1.061 -0.482", "O -1.257 1.149 1.171", "O -1.123 -1.164 -2.273", "O -2.463 -0.557 -2.428", "O -2.101 -1.465 0.390", "O 0.016 -2.498 0.941", "O 1.267 1.271 1.631", "H 2.509 -1.717 -1.278", "H 4.195 0.632 1.629", "H -3.974 0.857 -1.096", "H -0.286 1.294 1.434", "H -1.726 1.992 1.272", "H -2.673 -1.247 1.141", "H 0.254 1.861 -1.661", "H -1.034 -2.198 0.784", "H 0.195 -3.274 0.384", "H 0.376 -1.593 0.404", "H 1.735 1.961 2.122"], "intermediate 4": ["O 0.739 1.981 -0.474", "Ta 0.051 1.454 1.735", "O 1.715 0.278 1.539", "O 1.096 3.071 2.179", "O -0.848 -0.188 0.660", "Ta -0.665 -1.564 -0.991", "O -0.339 0.169 -2.005", "O -2.632 -1.388 -0.765", "O 1.483 -1.331 -0.407", "O 0.274 -2.545 -2.457", "O -1.194 -2.599 -2.595", "O -0.531 -3.056 0.290", "O -0.436 1.022 3.384", "O -1.593 2.418 1.163", "H 1.982 -0.186 2.346", "H 1.494 3.588 1.463", "H -3.201 -1.855 -1.394", "H 2.048 -1.017 -1.131", "H 1.639 -0.693 0.383", "H 0.316 -3.366 0.639", "H 1.698 1.969 -0.609", "H 0.357 1.312 -1.129", "H -1.755 2.578 0.222", "H -1.806 -0.141 0.816", "H 0.106 0.091 -2.862"], "held point 1": ["O 0.139 0.952 -1.559", "Ta 0.077 2.249 0.298", "O 1.756 3.080 -0.412", "O -0.840 3.465 -0.949", "O 1.253 0.815 0.979", "Ta -0.423 -2.479 0.415", "O 1.477 -2.645 0.869", "O -1.979 -1.333 -0.082", "O -0.806 -4.141 -0.520", "O -0.885 -1.978 2.286", "O -1.065 -3.439 2.060", "O 0.295 -1.617 -1.317", "O -0.085 3.338 1.899", "O -1.493 1.218 0.775", "H 2.624 2.692 -0.234", "H -0.472 3.767 -1.791", "H -2.116 -1.169 -1.028", "H -1.731 0.293 0.519", "H -1.243 -4.867 -0.051", "H 1.160 -1.914 -1.634", "H 0.197 -0.060 -1.461", "H -0.565 1.132 -2.201", "H 0.458 4.130 2.032", "H 2.106 0.574 0.595", "H 2.161 -2.061 0.513"], "the products' complex": ["O -0.459 -4.131 -1.346", "Ta 0.452 -2.431 -0.836", "O 0.584 -2.291 0.937", "O 1.177 -0.714 -1.658", "O -1.327 -1.513 -1.089", "Ta -0.511 1.896 1.417", "O -1.688 0.919 -0.233", "O -0.278 0.067 1.973", "O -0.718 3.440 0.191", "O -2.358 2.118 2.133", "O -1.329 2.671 3.044", "O 1.180 2.570 2.242", "O 1.093 1.395 -0.108", "O 2.150 -3.305 -1.308", "H -1.519 -0.031 -0.538", "H 2.106 -0.757 -1.929", "H 0.037 -0.782 1.577", "H -0.202 3.524 -0.623", "H -1.424 -4.155 -1.281", "H 1.096 3.087 3.055", "H -1.769 1.463 -1.032", "H 1.075 0.567 -0.689", "H 1.981 1.443 0.278", "H -1.752 -1.535 -1.959", "H 2.402 -3.516 -2.220"]}, "run_times": ["search by a learned potential (OrbMol-v2) plus a model of solvation (25 atoms): 714 s on 32 vCPUs (AMD EPYC).", "convergence of saddles, with the descents to their ends, by B3LYP-D4 in C-PCM water, in PySCF, 22 runs (25 atoms): 430 to 2,168 s each on 16 vCPUs (AMD EPYC, Intel Xeon).", "relaxation of the lowest candidates by B3LYP-D4 in C-PCM water, in PySCF, 13 runs (25 atoms): 72 to 956 s each on 16 vCPUs (AMD EPYC, Intel Xeon).", "search by a learned potential (OrbMol-v2) plus a model of solvation, 5 runs (12 to 25 atoms): 128 to 2,914 s each on 16 vCPUs (AMD EPYC, Intel Xeon).", "vibrations by B3LYP-D4 in C-PCM water, in PySCF, 11 runs (25 atoms): 828 to 1,066 s each on 32 vCPUs (AMD EPYC, Intel Xeon).", "def2-TZVPD single points in PySCF, in four functionals in SMD water, and in ωB97M-V also in C-PCM and a vacuum, 21 runs (25 atoms): 716 to 1,365 s each on 8 vCPUs (AMD EPYC, Intel Xeon).", "relaxation of the lowest candidates by B3LYP-D4 in C-PCM water, in PySCF (13 atoms): 449 s on 8 vCPUs (AMD EPYC).", "vibrations by B3LYP-D4 in C-PCM water, in PySCF (13 atoms): 232 s on 16 vCPUs (AMD EPYC).", "relaxation of the lowest candidates by B3LYP-D4 in C-PCM water, in PySCF, 5 runs (4 to 12 atoms): 19 to 233 s each on 4 vCPUs (AMD EPYC).", "vibrations by B3LYP-D4 in C-PCM water, in PySCF, 5 runs (4 to 12 atoms): 13 to 175 s each on 4 vCPUs (AMD EPYC).", "search by a learned potential (OrbMol-v2) plus a model of solvation, with no result as it stopped with an error: 42 s on 16 vCPUs (Intel Xeon).", "def2-TZVPD single points in PySCF, in four functionals in SMD water, and in ωB97M-V also in C-PCM and a vacuum, 6 runs (4 to 13 atoms): 22 to 359 s each on 4 vCPUs (AMD EPYC, Intel Xeon).", "search by a learned potential (OrbMol-v2) plus a model of solvation, 3 runs (4 to 9 atoms): 60 to 205 s each on 4 vCPUs (AMD EPYC)."]}